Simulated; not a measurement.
{"formula": "NdNiGa", "space_group": "Pnma", "property": "phonon-limited electrical resistivity", "method": {"name": "Harmonic phonons and their coupling to the electrons by linear response in r²SCAN, without spin–orbit coupling, and then the Boltzmann equation, whose result our own script scales to the converged plasma energy", "program": "our DFT code", "known_error": "In our tests it gave 0.35 to 1.6 times the measured resistivities of 37 compounds, and typically 0.85 times, but no crystal in those tests has 4f moments."}, "notes": ["The mesh of phonons stands for a supercell 12 Å wide. The electrons' smearing of 0.4 eV, with which the phonons were calculated, can hide a weak charge-density wave. For the sums over the Fermi surface, the phonons and their coupling were interpolated onto a much denser mesh.", "The resistivity that is given without an axis is the inverse of the conductivity's mean over directions, the mean free path is a mean too, and the plasma energy a root mean square.", "The mean free path isn't scaled to the converged plasma energy, and its convergence with the mesh for the Fermi surface wasn't checked. With an eighth of the points on the mesh for the Fermi surface, the resistivity comes out within 1%, and the wire's differs by under 1%. The full mesh's density of states is within 3% of the converged one. The phonons' own mesh wasn't refined. At q = (0.5, 0, 0), q = (0.5, 0, 0.5), q = (0.5, 0.5, 0) and q = (0.5, 0.5, 0.5) in the reciprocal axes of the cell that is given, where a distortion would double the primitive cell, the phonons are merely interpolated, so an instability there could be missed.", "The 4f moments of Nd, which would scatter the carriers too, are left out.", "In our tests on 20 superconductors, λ in r²SCAN was typically 1.5 times the value inferred from experiment.", "The remaining notes are on the crystal's structure and ground state.", "Nd is calculated as trivalent, with its 4f electrons held in the core, so their moment and levels are left out. Its PAW file is pslibrary's, regenerated with an added f projector that was set by agreement with VASP."], "caution": "Some of these results are doubtful; see the notes after them.", "structure": {"cell": {"a": 7.366, "b": 4.533, "c": 6.792}, "sites": [["Nd", "4c", 0.0317, 0.25, 0.183], ["Ni", "4c", 0.351, 0.25, 0.9249], ["Ga", "4c", 0.185, 0.25, 0.6092]], "relaxed_in": "r²SCAN", "starting_structure": "a calculated one from the Materials Project"}, "values": {"resistivity_300K_microohm_cm": 83, "resistivity_by_axis_300K_microohm_cm": {"a": 84, "b": 82, "c": 83}, "resistivity_rise_300K_percent_per_K": 0.35, "resistivity_77K_microohm_cm": 16, "resistivity_of_8nm_wire_along_best_of_three_axes_300K_microohm_cm": 100, "current_weighted_mean_free_path_300K_nm": 2.8, "drude_lifetime_300K_fs": 7.8, "electronic_thermal_conductivity_by_wiedemann_franz_300K_W_per_m_K": 8.8, "plasma_energy_eV": 2.7, "plasma_energy_by_axis_eV": {"a": 2.7, "b": 2.8, "c": 2.7}, "root_mean_square_fermi_speed_1e6_m_per_s": 0.31, "states_of_both_spins_at_fermi_level_per_eV_per_atom": 0.58, "electron_phonon_coupling_lambda": 0.52, "transport_electron_phonon_coupling": 0.53, "phonon_energy_below_which_half_of_the_transport_coupling_lies_meV": 12, "phonon_energy_below_which_half_of_the_resistivity_at_77K_lies_meV": 10}, "ground_state": {"method": "r²SCAN", "program": "our DFT code", "energy_above_hull_meV_per_atom": 0, "magnetic_order_without_4f_moments": "none"}, "notes_on_the_results": {"notes": ["The density of states is averaged over much less than 0.1 eV, and a mean over that range differs from it.", "In μΩ cm, the resistivity is 1207 times the transport coupling, λ_tr, over the square of the plasma energy in eV, times 0.98 for how fully 300 K excites the phonons, and times 1.01 for the rest: the current favours the states that scatter least, and the bands change within kT of the Fermi level. The rise with temperature and the value at 77 K are by Ziman's formula, which at 77 K lay 10 to 80% above the full Boltzmann equation in our tests.", "The mean free path is so short that a real crystal's resistivity would begin to saturate, below the value given. The wire is a square one along a, the best of three directions at right angles, whose walls scatter every electron diffusely. Wires in other directions may differ: in our two tests on cubic metals, they gave up to 7% more in NiAl, and about twice as much in ReO₃."]}, "run_times": {"this_property": ["Our DFT code, r²SCAN single point (12 atoms, 54 k-points): 20 s on 4 vCPUs (Intel Xeon).", "Our DFT code, r²SCAN single point (12 atoms, 400 k-points): 14 s on 16 vCPUs (Intel Xeon).", "Our DFT code, r²SCAN relaxation (12 atoms, 200 k-points, 2 steps): 17 s on 16 vCPUs (Intel Xeon).", "Our DFT code, r²SCAN DFPT electron–phonon coupling with its ground state, Boltzmann resistivity and Eliashberg equations (12 atoms, 216 k-points, 8-point q-mesh, 4,096-point fine k- and q-mesh): 84 min on 60 vCPUs (Intel Xeon).", "Together these used 84 vCPU-hours."]}}